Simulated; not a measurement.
{"material": "amorphous Hf₄₀Y₂₃Al₂₁Zr₁₆ oxynitride with 7% N", "nominal_atomic_percent": {"Al": 7.72, "Hf": 14.71, "N": 4.43, "O": 58.81, "Y": 8.46, "Zr": 5.88}, "how_its_cells_were_made": "The learned potential PET-MAD-S 1.6 cooled 6 melts of about 102 atoms (starting temperature 4300 to 4500 K) at 96 to 99 K/ps, with its pressure corrected to DFT's, to 45% of their starting temperature, and then to 300 K in a few ps. VASP, in r²SCAN+rVV10 without spin, then relaxed each glass's atoms and volume at 0 K. Springs kept the hot anions from pairing. So fast a quench leaves more disorder than a real glass has, and the composition may really crystallise or unmix.", "cell": "Number 5 of 6. One cell's values scatter about the glass's.", "atoms_in_the_cell": {"Al": 8, "Hf": 15, "N": 4, "O": 60, "Y": 8, "Zr": 6}, "structure": {"method": "A learned potential's quench, last relaxed in r²SCAN+rVV10 by our DFT code.", "cubic_cell_side_angstrom": 10.798, "positions_angstrom": {"Al": [[5.11, 9.24, 6.64], [4.13, 2.04, 2.0], [6.98, 1.05, 9.39], [5.82, 9.67, 4.26], [1.49, 2.58, 8.08], [5.06, 4.89, 9.95], [6.78, 6.8, 4.93], [2.45, 3.27, 0.05]], "Hf": [[6.93, 2.85, 1.58], [6.11, 3.77, 4.71], [1.82, 10.5, 2.15], [2.25, 5.75, 8.97], [7.0, 0.82, 6.24], [9.37, 8.14, 2.04], [1.18, 2.81, 3.15], [6.3, 9.95, 1.12], [8.84, 9.09, 5.94], [4.55, 2.93, 7.66], [2.47, 4.87, 5.74], [0.84, 8.53, 4.36], [9.59, 2.95, 5.89], [9.39, 5.31, 3.49], [6.71, 6.13, 1.78]], "N": [[6.28, 4.61, 0.47], [10.22, 4.79, 5.28], [5.43, 8.09, 5.2], [2.96, 1.67, 7.5]], "O": [[7.6, 4.29, 2.95], [8.89, 3.98, 7.56], [7.94, 7.4, 6.28], [0.07, 8.09, 6.22], [5.29, 3.03, 2.96], [0.23, 6.4, 8.69], [1.5, 4.99, 10.71], [10.73, 6.93, 3.28], [5.61, 2.28, 6.11], [5.38, 1.4, 8.77], [9.19, 8.19, 10.66], [4.34, 4.38, 5.98], [8.61, 1.84, 1.96], [6.29, 7.77, 0.61], [6.73, 9.72, 7.25], [8.77, 6.18, 1.41], [1.74, 4.25, 7.59], [3.73, 6.89, 1.62], [9.21, 0.33, 6.03], [8.3, 6.17, 9.11], [3.09, 1.08, 3.1], [5.76, 1.1, 1.51], [2.67, 3.61, 1.86], [1.1, 10.12, 8.28], [3.58, 3.95, 9.54], [7.78, 2.43, 5.08], [10.74, 9.69, 1.79], [9.5, 4.15, 10.43], [5.53, 6.09, 3.5], [9.28, 9.19, 7.98], [7.99, 9.62, 2.09], [7.96, 7.0, 3.52], [5.07, 9.3, 2.74], [2.35, 9.81, 0.34], [7.4, 10.33, 4.62], [0.07, 4.33, 2.43], [8.01, 1.3, 7.97], [2.55, 6.54, 7.03], [10.41, 2.16, 4.22], [2.55, 9.06, 5.52], [1.24, 2.41, 9.81], [3.47, 1.78, 0.36], [2.52, 6.2, 4.2], [4.26, 6.41, 9.6], [2.2, 7.82, 9.45], [2.17, 3.04, 4.89], [10.0, 0.33, 9.98], [0.69, 1.41, 1.8], [4.82, 9.7, 10.46], [5.92, 4.3, 8.51], [7.28, 10.34, 10.18], [7.14, 5.18, 5.51], [2.3, 8.6, 2.91], [7.59, 2.37, 10.37], [9.66, 9.05, 4.1], [0.99, 10.59, 4.14], [0.08, 2.01, 7.22], [0.45, 7.25, 0.8], [4.96, 10.69, 5.49], [3.85, 9.32, 7.84]], "Y": [[7.58, 8.39, 9.21], [9.56, 6.06, 7.04], [2.8, 0.71, 5.38], [10.03, 2.14, 0.29], [3.41, 0.34, 9.42], [0.36, 9.16, 10.32], [1.68, 5.93, 2.0], [9.41, 0.39, 3.4]], "Zr": [[10.03, 0.3, 8.02], [2.0, 8.48, 7.38], [4.01, 7.53, 3.65], [10.03, 6.09, 10.46], [3.82, 8.04, 10.77], [7.84, 4.15, 9.21]]}}, "density": {"method": "The volume that VASP's r²SCAN+rVV10 gave after the learned potential's quench.", "known_error": "It was 4% from the measured density (root mean square) in 45 oxide glasses and dense films.", "g_per_cm3": 6.82}, "thermal_conductivity": {"method": "Calculated by the harmonic theory of Allen and Feldman, in r²SCAN+rVV10 without spin, by our plane-wave PAW DFT code. That relaxed the cell's atoms again at its volume, to 0.003 eV/Å, and found its force constants by perturbation theory, at 500 eV and Γ. They were interpolated to 4×4×4 wavevectors, with the long-ranged forces of the Born charges. A mode's diffusivity sums its couplings to the others by the heat flux, and we gave that sum's delta function a Gaussian's standard deviation of 1.2 meV, which is four spacings of the lower half of the modes. The modes have Bose–Einstein statistics, and the structure is frozen at every temperature. Anharmonicity, the long free paths of sound waves, any electrons' heat and a film's interfaces are left out.", "known_error": "It usually reads low, and it failed its check on films. For about 55 bulk oxide glasses at room temperature, it gave a median 0.8 of the measured value, and 0.65 to 1.1 for eight in ten. About a quarter of those were measured as diffusivities, which we multiplied by our own heat capacities. For 19 oxide and nitride films the median was 0.8 too, but that range was 0.5 to 1.6, and it predicted the changes between one laboratory's films no better than assuming none. In–Zn and In–Ga–Zn oxides read 0.45 to 0.75, and no oxide of Hf or Zr could be checked. Other temperatures are nearly unchecked, and the cold values can be much lower still, as Si₃N₄'s was at 100 K.", "at_300_k_w_per_m_k": 0.848, "along_x_y_and_z_at_300_k_w_per_m_k": [0.841, 0.859, 0.845], "by_temperature_w_per_m_k": {"100 K": 0.416, "150 K": 0.578, "200 K": 0.699, "250 K": 0.786, "300 K": 0.848, "400 K": 0.927, "500 K": 0.971, "600 K": 0.998}}, "dielectric_response": {"method": "Perturbation theory in r²SCAN+rVV10 by our DFT code, on a shifted 2×2×2 mesh, with the ions' part from the harmonic modes at Γ. One soft mode can dominate that part in a cell.", "known_error": "These weren't themselves checked against measurements. In 356 oxide cells both constants were a median 2% above those of a method in VASP, whose static constant erred by about 25% against measured oxides. That one was 1.6 to 1.8 times too high for five of nine films with much La or Zr, and only 0.4 to 0.6 of the four highest measured constants, those of Nb₂O₅, SrTa₂O₆, LaLuO₃ and a bismuth borate.", "electronic_dielectric_constant": 4.17, "static_dielectric_constant": 19.8, "mean_born_charges_e": {"Al": 2.83, "Hf": 4.81, "N": -2.77, "O": -2.41, "Y": 3.9, "Zr": 4.95}}, "run_times": ["r²SCAN+rVV10 relaxation, perturbation theory with a field and Allen–Feldman sums in our DFT code (101 atoms): 784 s on 16 vCPUs (AMD EPYC)."]}